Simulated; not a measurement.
{"fragment": "CH3C(CH2)CH2", "formula": "C4H7", "face": "Mo(111)", "about": "Part of a network of reactions for the thermal atomic layer deposition of Mo on itself. The slab was cut from the crystal at rev-vdW-DF2's lattice (a = 3.149 Å), and is 9.7 Å thick, with its lowest 50% of atoms held. In rev-vdW-DF2 its surface energy is 8% above that of the lowest face that was tried, (110). In rev-vdW-DF2's tests of this slab with Cl, CO and an adatom, a finer k-mesh than the energies' moved an energy of adsorption by up to 0.03 eV (1.5%), a wider cell (where the site was the same) by 0.010 eV (0.6%), and more held layers by 0.06 eV (3.7%), where the percentages are of those energies' mean size.", "method": "Plane-wave PAW DFT. rev-vdW-DF2 made the structures and vibrations, from starts that learned potentials proposed, and r²SCAN+rVV10, optB88-vdW and RPBE are single points on those structures. optB88-vdW is close kin to rev-vdW-DF2, so their agreement shows little, and RPBE has no dispersion, so it binds large fragments too weakly. A star marks what is adsorbed. Each fragment is alone in its cell on a clean face, where a film that grows is crowded and rough. Energies are electronic, with no zero-point energy unless they say so. The slab is Mo84, with its lowest 42 atoms held, in a cell of 1.20 nm² by 27.5 Å, with a dipole correction. Its k-mesh is 2×2 shifted for structures and 3×3 shifted for energies, which are extrapolated from a Gaussian smearing of 0.2 eV. Each energy had a search for lower electronic states. rev-vdW-DF2's also tested for a magnet, and the other methods have spin only where it found one. Free molecules and solids were relaxed in rev-vdW-DF2 too, in cells and meshes of their own, and each method has one cutoff for them and the slab. Atoms count as bonded within 1.22 times the sum of their covalent radii plus 0.1 Å, and hollows of different stacking aren't told apart. Wavenumbers are with the slab held still, so by the reduced mass the stretch of a bond to one of its atoms is too low, by up to about half where that atom is much the lighter.", "search": "The learned potential PET-MAD relaxed 112 starts, which were made by docking it at random sites. It then tried 64 changes to the lowest. Another learned potential relaxed 144 more starts. DFT relaxed 5 of the proposed structures.", "known_errors": ["Against 9 binding energies of H, O and small molecules on Ru, Rh and Ir, derived from measurements, the mean absolute error was 0.33 eV (29% of the mean size) in rev-vdW-DF2, 0.49 (43%) in r²SCAN+rVV10, 0.33 (29%) in optB88-vdW and 0.29 (25%) in RPBE. In rev-vdW-DF2, all of them were too strong. RPBE's error is mostly that of NH₃ and two alkanes, which it binds too weakly or not at all. In rev-vdW-DF2, 7 differences between them of over 0.2 eV (0.61 on average) were 25% off, and 100% had the right sign. So rev-vdW-DF2 missed our pass mark (0.2 eV and 25%, with differences under 50% off and 85% right in sign). Trends between faces are barely tested. No measured case had a halogen, a precursor or a large ligand, or was on Mo or a compound.", "A random 75 early fragments were searched again, about three times as hard and from another seed. In rev-vdW-DF2 that found a state over 0.1 eV lower (3% of a mean formation energy) in 6 of them, by at most 0.8 eV. The larger ones among them had had about 50 to 65 starts on PET-MAD, where later ones have 112."], "formation_energy_eV": {"reaction": "4 CH4(g) → CH3C(CH2)CH2* + 4.5 H2(g)", "rev-vdW-DF2": 2.1, "r²SCAN+rVV10": 2.28, "optB88-vdW": 2.09, "RPBE": 3.6, "range": "1.51 eV, 60% of their mean size (0.19 eV without RPBE)", "signs": "agree"}, "in_rev-vdW-DF2": {"bonded": "C to 2 Mo (×2); C to 1 Mo", "bonds_to_the_slab_Å": {"C1–Mo(s)": [2.33, 2.36], "C4–Mo(s)": [2.61, 2.62], "C5–Mo(s)": [2.2]}, "own_bonds_Å": {"C1–C4": 1.46, "C4–C5": 1.43, "C4–C8": 1.51}, "bader_charge_e": -0.71, "bader_charges_e": {"C1": -0.37, "C4": -0.12, "C5": -0.28, "C8": 0.02}, "work_function_eV": {"clean": 4.27, "with_it": 3.89}, "d_band_centre_of_the_bonded_atoms_when_clean_eV": -0.13, "largest_move_of_a_slab_atom_Å": 0.15, "wavenumbers_cm-1": "58 102 136 154 231 306 367 408 419 473 552 641 757 792 934 943 970 995 1072 1263 1291 1339 1361 1377 1399 1427 2690 2763 2914 2968 2979 3002 3060", "poses_and_their_eV_above_it_on_the_structures_mesh": [["C to 2 Mo (×2); C to 1 Mo", 0.0], ["C to 1 Mo; C to 2 Mo (×2)", 0.0], ["C to 2 Mo (×2); H to 1 Mo (×2); C to 1 Mo", 0.08], ["C to 2 Mo (×3); C to 1 Mo", 0.11], ["C to 2 Mo (×2); C to 1 Mo (×2)", 0.15]], "structure_Å": "C1 0.00 0.00 1.60; H2 -0.35 -0.96 2.02; H3 -0.67 0.85 1.92; C4 1.39 0.30 1.93; C5 1.85 1.63 2.22; H6 1.11 2.42 2.36; H7 2.75 1.72 2.85; C8 2.23 -0.83 2.48; H9 2.13 -0.87 3.58; H10 1.88 -1.84 2.13; H11 3.29 -0.74 2.22; Mo(s) 0.82 -0.12 -0.58; Mo(s) -1.75 0.34 0.06; Mo(s) 2.53 1.82 0.13"}, "run_times": ["a search for a fragment's poses with the learned potential PET-MAD (95 atoms): 440 s on 16 vCPUs (AMD EPYC).", "relaxations with a learned potential, and not DFT (95 atoms): 20 s on one shared H100.", "rev-vdW-DF2 relaxation of a slab, 6 runs (84 to 95 atoms): 71 to 373 s each on 16 vCPUs (AMD EPYC, Intel Xeon).", "rev-vdW-DF2 single point on a slab, with a search for lower electronic states, 3 runs (84 to 95 atoms): 73 to 658 s each on 16 vCPUs (AMD EPYC, Intel Xeon).", "r²SCAN+rVV10 single point on a slab, with a search for lower electronic states, 2 runs (84 to 95 atoms): 220 to 251 s each on 16 vCPUs (AMD EPYC).", "optB88-vdW single point on a slab, with a search for lower electronic states, 2 runs (84 to 95 atoms): 70 to 100 s each on 16 vCPUs (AMD EPYC).", "RPBE single point on a slab, with a search for lower electronic states, 2 runs (84 to 95 atoms): 80 to 89 s each on 16 vCPUs (AMD EPYC).", "rev-vdW-DF2 force constants of an adsorbate by finite differences in the DFT code, 2 runs (95 atoms): 734 to 1,083 s each on 16 vCPUs (AMD EPYC)."]}